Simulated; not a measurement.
{"formula": "Ba2AgGa7", "space_group": "P-4m2", "property": "Bader charges", "method": {"name": "r²SCAN, with Bader's analysis of the density", "program": "our DFT code", "known_error": "In our tests on over 100 crystals, our DFT code's and VASP's mean charges of an element differed by 0.01 e in the median, and by about 0.3 e at most, in perchlorates, where our DFT code's match a calculation with all the electrons."}, "notes": ["Sites are numbered by element in the order of the structure's list, and are given only where an element's atoms differ by 0.05 e or more.", "A Bader charge is not an oxidation state: in a salt it's usually smaller, and in an alloy it also counts how the atoms share the space.", "Our own script averages the atoms' charges, and gives any maximum of the density on a bond between two like atoms of a non-metal or metalloid to those atoms.", "Electrons between the atoms, as in an electride, count as an atom's unless the density has a maximum there."], "values": {"mean_charges_e": {"Ba": 1.22, "Ag": -0.48, "Ga": -0.28}, "charges_of_unlike_sites_e": {"Ga1": -0.18, "Ga2": -0.24, "Ga3": -0.22, "Ga4": -0.39, "Ga5": -0.26}, "mean_basin_volumes_Å3": {"Ba": 26.2, "Ag": 23.2, "Ga": 21.5}}, "structure": {"cell": {"a": 4.55, "c": 10.907}, "sites": [["Ba", "2g", 0, 0.5, 0.2541], ["Ag", "1a", 0, 0, 0], ["Ga", "1b", 0.5, 0.5, 0], ["Ga", "1c", 0.5, 0.5, 0.5], ["Ga", "1d", 0, 0, 0.5], ["Ga", "2g", 0, 0.5, 0.6284], ["Ga", "2g", 0, 0.5, 0.8713]], "relaxed_in": "r²SCAN", "starting_structure": "a calculated one from the Materials Project"}, "ground_state": {"method": "r²SCAN", "program": "our DFT code", "energy_above_hull_meV_per_atom": 7, "magnetic_order": "none"}, "run_times": {"this_property": ["Our DFT code, r²SCAN single point with Bader charges (10 atoms, 384 k-points): 31 s on 4 vCPUs (AMD EPYC)."]}}